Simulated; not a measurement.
{"formula": "SnS", "space_group": "P2_13", "property": "relaxed structure and formation energy", "method": {"name": "r²SCAN+rVV10", "program": "dft"}, "notes": ["A learned potential took the relaxation's first steps, and DFT finished it. No distortion of lower symmetry was looked for, except any that an order of spins or orbitals brings, so the crystal may be unstable against one.", "The values with spin–orbit coupling rest on a further run, with no atom moved. All the others leave it out.", "The hull is built from a list of measured and predicted phases of these elements, in the same method. Most of those were relaxed by a learned potential and then loosely by DFT, which in a few left the potential's cell as it was.", "A label such as Sn1 counts that element's sites, in the structure's order.", "The formation energy is relative to grey Sn and orthorhombic S₈.", "The gap in r²SCAN+rVV10 is typically 20 to 30% too narrow, by our tests."], "values": {"formation_energy_eV_per_atom": -0.515, "energy_above_hull_meV_per_atom": 7, "cohesive_energy_eV_per_atom": 3.79, "band_gap_eV": 1.63, "gap_is_direct": false, "least_direct_gap_eV": 1.66, "density_g_per_cm3": 4.99, "volume_Å3_per_atom": 25.08, "magnetic_order": "none", "formation_energy_with_spin_orbit_eV_per_atom": -0.505, "band_gap_with_spin_orbit_eV": 1.61, "least_direct_gap_with_spin_orbit_eV": 1.63, "dimensions_of_bonding": 3, "is_polar": false, "nearest_neighbours_Å": {"Sn–S": 2.61}, "neighbours": {"Sn1 and Sn2": "3 S at 2.64 to 2.65 Å [SnS₃ trigonal pyramid]", "Sn3": "4 S (3 at 2.62 to 2.65 and 1 at 3.27 Å) [SnS₃ trigonal pyramid; 1 more S at 3.51 Å]", "Sn4": "5 S (3 at 2.61 to 2.64 and 2 at 3.28 to 3.30 Å) [SnS₃ trigonal pyramid; 1 more S at 3.52 Å]", "S1": "6 Sn (3 at 2.64 and 3 at 3.28 Å)", "S2": "3 Sn at 2.61 Å", "S3 and S4": "4 Sn (3 at 2.62 to 2.65 and 1 at 3.27 to 3.30 Å)"}, "shortest_distances_of_other_pairs_Å": {"Sn–Sn": 3.61}, "lowest_mixture_of_other_formulas": [{"formula": "Sn2S3", "space_group": "Pnma", "share_of_atoms": 0.833, "formation_energy_eV_per_atom": -0.523, "structure_is_from": "the Materials Project"}, {"formula": "Sn", "share_of_atoms": 0.167}], "energy_above_that_mixture_meV_per_atom": -79}, "measured": ["Measured on SnS (Pnma): cohesive energy 682 kJ/mol (heats of formation).", "Measured on SnS (Pnma): cohesive energy 3.53 eV per atom (heats of formation).", "Measured on SnS (herzenbergite, GeS type, Pnma): density 5.197 g/cm³ (298 K, X-ray diffraction).", "Measured on SnS (orthorhombic, Pnma): density 5.22 g/cm³ (298 K).", "Measured on SnS (Pnma): density 5.08 g/cm³ (288 to 298 K).", "Measured on SnS (Pnma): formation enthalpy -0.52 eV/atom (298 K).", "Measured on SnS (herzenbergite, Pnma): formation enthalpy -24 kcal/mol.", "Measured on SnS (Pnma): formation enthalpy -100 kJ/mol (298 K).", "Measured on SnS (cubic, P213): optical gap 1.72 eV (film, direct, chemical bath deposited).", "Measured on SnS (cubic, P213): optical gap 1.64 eV (film).", "Measured on SnS (cubic, P213): optical gap 1.57 eV (film, In-doped, chemical bath deposited).", "Measured on SnS (cubic, P213): optical gap 1.51 eV (film, Cu-doped, chemical bath deposited).", "Measured on SnS (cubic, P213): optical gap 1.68 eV (film, chemical bath deposited, highest bath temperature).", "Measured on SnS (Pnma): volume 24.19 Å³/atom (diffraction).", "Measured on SnS (Pnma): volume 24.31 Å³/atom (diffraction)."], "structure": {"cell": {"a": 11.708}, "sites": [["Sn", "4a", 0.0262, 0.0262, 0.0262], ["Sn", "4a", 0.476, 0.476, 0.476], ["Sn", "12b", 0.004, 0.2775, 0.7217], ["Sn", "12b", 0.0184, 0.2688, 0.2218], ["S", "4a", 0.2892, 0.2892, 0.2892], ["S", "4a", 0.7013, 0.7013, 0.7013], ["S", "12b", 0.006, 0.3045, 0.4435], ["S", "12b", 0.0106, 0.804, 0.5567]], "relaxed_in": "r²SCAN+rVV10", "before_relaxation": {"source": "a calculated one from the Open Quantum Materials Database", "space_group": "P2_13", "cell": {"a": 11.834}, "sites": [["Sn", "4a", 0.0233, 0.0233, 0.0233], ["Sn", "4a", 0.4781, 0.4781, 0.4781], ["Sn", "12b", 0.0037, 0.2759, 0.7241], ["Sn", "12b", 0.0177, 0.2699, 0.2237], ["S", "4a", 0.2885, 0.2885, 0.2885], ["S", "4a", 0.7022, 0.7022, 0.7022], ["S", "12b", 0.0069, 0.3016, 0.4466], ["S", "12b", 0.0092, 0.801, 0.5538]]}}, "notes_on_the_results": {"notes": ["Through their 3 S, Sn1 and Sn2 each share edges with 3 Sn, and corners with 3 Sn (Sn–S–Sn 104 to 107°). Through its 4 S, Sn3 shares edges with 3 Sn, and corners with 8 Sn (Sn–S–Sn 74 to 165°). Through its 5 S, Sn4 shares edges with 5 Sn, and corners with 6 Sn (Sn–S–Sn 71 to 165°).", "The crystal lies 7 meV per atom above another structure of this formula, a measured one (COD 8104281) in space group Pnma. That structure has a formation energy of −0.522 eV per atom and 24.6 Å³ per atom, and is listed with 8 atoms in its primitive cell. On its own mesh of k-points, that structure's gap is 1.1 eV in r²SCAN+rVV10.", "No moments survive from a start with parallel spins.", "The band gap is indirect, from a point near k = (0.33, 0, 0) to Γ. At their nearest, the two edges' k-points lie 0.18 Å⁻¹ apart. The least direct gap lies at Γ. Here k is in the reciprocal axes of the conventional cell."], "on_the_method": {"known_error": "On compounds with a large volume per atom in our tests, it missed measured formation enthalpies by 0.06 eV per atom and volumes by 1.7% on average. Its competing phases and elements may have used any of our builds. Put on one zero, their energies agreed within 0.13 meV per atom in nine of ten, but about one magnetic run in fifty ended in another state."}}, "run_times": {"relaxation_and_ground_state": ["The learned potential PET-MAD, first guess at the structure, which DFT may not use (64 atoms): 15 s on 4 vCPUs (AMD EPYC).", "r²SCAN+rVV10 single point, 2 runs (64 atoms): 14 s (2×2×2 k-mesh, spin-polarised) and 43 s (32 k-points) on 16 vCPUs.", "r²SCAN+rVV10 single point (64 atoms, 4 k-points): 11 s on 4 vCPUs (AMD EPYC).", "r²SCAN+rVV10 relaxation (64 atoms, 2×2×2 k-mesh, 7 steps): 57 s on 16 vCPUs (Intel Xeon).", "r²SCAN+rVV10 single point with band energies, 3 runs (64 atoms, 2×2×2 k-mesh): from 20 s (bands at 10 k-points) to 40 s (bands at 6 k-points) on 16 vCPUs, summing to 99 s.", "r²SCAN+rVV10+SOC single point with band energies, 2 runs (64 atoms, 4 k-points, bands at 6 k-points): 1.8 min each on 16 vCPUs (Intel Xeon).", "Together these used 1.9 vCPU-hours."]}}